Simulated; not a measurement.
{"formula": "RbNpWO6", "space_group": "Imma", "property": "band gap", "method": {"name": "HSE06, without phonons or spin–orbit coupling", "program": "dft", "known_error": "We have no test on such magnets, and in our tests on four magnetic dioxides of actinides HSE06 missed the measured gap by 0.3 eV on average."}, "notes": ["The least direct gap is taken within one spin.", "HSE06 with spin–orbit coupling isn't set up here for magnets.", "Spin–orbit coupling, which is left out, splits a partly filled f shell, and may change this gap markedly.", "Coordinates of k are in the reciprocal axes of the conventional cell.", "The remaining notes are on the crystal's structure and ground state.", "A partly filled 5f shell has several states in r²SCAN, and a calculation can end in one that is up to 0.1 eV per atom above the lowest, with another gap and another ranking of the magnetic orders.", "The ground state's moments on neptunium are the spins alone, without the orbital moments that spin–orbit coupling brings. The real moments on neptunium, and their order, may be quite different, or they may vanish.", "r²SCAN puts the filled 5f levels of neptunium too high and the empty ones too low, so the real gap may be much wider than r²SCAN's, as it was by 1.5 to 2 eV in our tests of three dioxides.", "The ground state's two gaps alone don't show whether spin–orbit coupling has inverted the bands.", "r²SCAN can choose the wrong magnetic order, or give one to a crystal that really has none."], "caution": "The crystal's structure or ground state is in some doubt; see the notes after the results.", "values": {"band_gap_eV": 2.07, "gap_type": "indirect", "valence_top_at": "Γ", "conduction_bottom_at": "zone-boundary point k = (0, 0.5, 0.5)", "least_direct_gap_eV": 2.19, "least_direct_gap_at": "zone-boundary point k = (0, 0.5, 0.5)", "band_gap_with_spin_orbit_eV": null}, "structure": {"cell": {"a": 7.405, "b": 7.789, "c": 10.754}, "sites": [["Rb", "4e", 0, 0.25, 0.6017], ["Np", "4a", 0, 0, 0], ["W", "4c", 0.25, 0.25, 0.25], ["O", "4e", 0, 0.25, 0.2959], ["O", "4e", 0, 0.25, 0.9271], ["O", "16j", 0.2055, 0.0764, 0.1289]], "relaxed_in": "r²SCAN", "starting_structure": "a calculated one from the Alexandria database"}, "ground_state": {"method": "r²SCAN", "program": "dft", "energy_above_hull_meV_per_atom": 69, "band_gap_eV": 0.3, "band_gap_with_spin_orbit_eV": 0.13, "magnetic_order": "ferromagnetic", "kind_of_order_is_decided_in_this_method": false}, "notes_on_the_results": {"notes": ["Both edges belong to the majority spin.", "The remaining notes are on the crystal's structure and ground state.", "The magnetic order is undecided, since the lowest states are too close to rank with confidence.", "The gap depends on the order: in r²SCAN and on the same k-points, another state, with opposed spins and no net moment, has a gap that is 0.32 eV wider."]}, "run_times": {"this_property": ["HSE06 single point with band energies, 2 runs (18 atoms, 3×3×3 k-mesh, bands at 7 k-points, spin-polarised): 8.9 to 10 min each on 16 vCPUs (Intel Xeon).", "PBEsol+U single point, 2 runs (18 atoms, 2×2×2 k-mesh, spin-polarised): 17 to 81 s each on 4 vCPUs (Intel Xeon).", "PBEsol+U search for the lowest filling of the orbitals (18 atoms, 2×2×2 k-mesh, spin-polarised, light settings): 3.3 min on 4 vCPUs (Intel Xeon).", "Together these used 5.4 vCPU-hours."]}}